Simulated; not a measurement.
{"formula": "ScCu6Si2", "space_group": "P4/mmm", "property": "orbital make-up of the electronic states", "method": {"name": "r²SCAN, with Löwdin's projections of the states", "program": "our DFT code", "known_error": "In our tests on 61 crystals, our DFT code and VASP agreed within 0.05 eV on a centre and 1 point on a share nine times in ten, but another choice of orbitals often changes a share by 10 to 60% of itself, and typically moves a centre by 0.1 eV, or by 0.3 for an early metal's d and 0.7 for a metal's p."}, "notes": ["Our DFT code projects the states on free atoms' orbitals, made orthogonal by Löwdin's method, and our own script averages over energy, so counts and shares are approximate.", "A shell's centre is the mean energy of the middle 80% of its filled states, over all its element's atoms, and its marks are the means around their 10% and 90% points. Its count includes its share of the bonds, so a formally empty shell has one too.", "Energies are from the Fermi level, and states are counted down to −12 eV, or −17 for Sc 3d and Si 3p. A shell may have gaps between its marks, so its centre is a mean and needn't be a level. Weight in a distant band can pull a mark far out, and the centre too.", "Densities of states are of both spins, and are converged to about 5%, except beside narrow peaks and in dips. Those at the Fermi level are averaged over about 0.1 eV, so beside a steep edge they take in its tail.", "The rest of the states lies in shells that aren't named, such as most elements' outer s, or in no orbital, as between the atoms. Most metals' empty p shells aren't projected on, so their neighbours' counts and shares take in part of that weight.", "The d shell of Sc is wide enough to take in part of the neighbours' states, so its weight in the filled states and at the Fermi level can be too high."], "values": {"filled_shells": {"Sc 3d": {"electrons_per_atom": 2.0, "centre_eV": -2.24, "lower_mark_eV": -6.7, "upper_mark_eV": -0.3}, "Cu 3d": {"electrons_per_atom": 9.8, "centre_eV": -3.39, "lower_mark_eV": -4.8, "upper_mark_eV": -2.0}, "Si 3p": {"electrons_per_atom": 3.4, "centre_eV": -4.06, "lower_mark_eV": -7.4, "upper_mark_eV": -1.0}}, "states_at_the_fermi_level_per_eV_per_atom": 0.33, "mean_states_per_eV_per_atom_in_ranges_from_the_fermi_level": {"−1.5 to 0 eV": 0.41, "−0.3 to 0 eV": 0.34, "0 to 0.3 eV": 0.31, "0 to 1.5 eV": 0.29}, "shares_at_the_fermi_level_percent": {"Sc 3d": 23, "Cu 3d": 22, "Si 3p": 17, "the rest": 39}, "states_at_the_fermi_level_per_eV_per_atom_of_its_element": {"Sc 3d": 0.68, "Cu 3d": 0.11, "Si 3p": 0.26}}, "structure": {"cell": {"a": 3.836, "c": 8.066}, "sites": [["Sc", "1a", 0, 0, 0], ["Cu", "1b", 0, 0, 0.5], ["Cu", "1d", 0.5, 0.5, 0.5], ["Cu", "4i", 0, 0.5, 0.301], ["Si", "2h", 0.5, 0.5, 0.1417]], "relaxed_in": "r²SCAN", "starting_structure": "a calculated one from the Alexandria database"}, "ground_state": {"method": "r²SCAN", "program": "our DFT code", "energy_above_hull_meV_per_atom": 39, "magnetic_order": "none"}, "notes_on_the_results": {"notes": ["Within 1.5 eV of the Fermi level the density of states, per eV and atom and averaged over about 0.1 eV, is highest (0.60) at the lower end of that range. Within 1.5 eV of the Fermi level it is lowest (0.24) at +1.45 eV."]}, "run_times": {"this_property": ["Our DFT code, r²SCAN single point with density of states (9 atoms, 405 k-points, 2,312-point k-mesh for the density of states): 13 s on 16 vCPUs (AMD EPYC)."]}}